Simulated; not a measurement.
{"material": "amorphous SiO₂/largely crystalline HfO₂ with an oxide layer of 50% C and 50% Ca", "family": "dipole layers between amorphous silica and largely crystalline hafnia", "design": {"dopant": "C", "codopant": "Ca", "share": 50}, "added_cations_1e14_per_cm2": {"C": 3.63, "Ca": 3.63}, "method": "Learned potentials made this structure. NEP89 quenched the two films, and PET-MAD relaxed them, and then, with every mass set to 25 u, melted the middle of the stack at 5000 K, held it at 3200 K for 4.5 ps, cooled it to 1400 K in 9 ps and then to 100 K, and relaxed it. r²SCAN at 500 eV (PAW, Γ point, dipole correction) then relaxed it for up to 12 steps, towards 0.12 eV/Å. Atoms tagged 0 stayed where the potentials put them, and those tagged 2 moved as one body. The undoped stacks' and crystalline oxides' values were calculated beforehand in the DFT code, with the same PAW files. A threshold shift is the vacuum step of a blank, which is the same stack with a layer of HfO₂, less this stack's. In trials with C alone, no chain of bonds joined the silica to the hafnia in 12 of 16 cells. The shift of such a cell is that of two separate faces with the oxide between them, and not of a bonded gate stack. About half of the carbon was free CO₂.", "check_against_measurements": "This method missed its check: for six elements, differences between mean shifts were 0.32 V off, where 0.25 was allowed and predicting no change gives 0.44. That supports a large change's direction, and not its size. The other quantities are unchecked. No measured shift was compared for C. No measured shift was compared for Ca.", "limits": "There is no silicon channel, gate metal or fixed charge, and the layer was put at the interface by hand. The potentials have no explicit long-range electrostatics. PET-MAD's energies favour large dipoles more than r²SCAN's do, so it probably exaggerates differences between layers. The slab's free faces can set its gap. The melt's height is fixed by an assumed volume for each oxide, which the added thickness mostly repeats.", "note": "This is one small glass. Its step scatters from glass to glass by 0.6 to 1.2 V, depending on the layer, so only the mean of many is a prediction. A state's shares are as the DFT code divides it among the atoms, and another division would give other shares.", "zero_of_the_shifts": "The blank only adds HfO₂ to HfO₂, which should shift nothing, yet its vacuum step lies 0.26 ± 0.05 V from that of the stack with no layer, for an unknown cause. So the zero of these shifts is unsure by about that much, and those from the blank were mostly more negative than the measured ones.", "threshold_shift_of_all_cells_V": {"mean": -0.777, "standard_error": 0.092, "cells": 124, "mean_from_the_stack_with_no_layer": -0.517}, "r2SCAN": {"vacuum_step_hafnia_less_silica_eV": -1.827, "slab_gap_eV": 3.548, "highest_filled_state_shares": {"O": 0.94, "Si": 0.04, "Hf": 0.0, "Ca": 0.02, "C": 0.0}, "lowest_empty_state_shares": {"O": 0.41, "Si": 0.0, "Hf": 0.59, "Ca": 0.0, "C": 0.0}, "threshold_shift_V": -0.003, "largest_force_left_eV_per_angstrom": 0.273, "dopants": {"C": {"effective_coordination_number": 2.64, "oxygen_bond_angstrom": 1.247, "share_of_its_oxygens_on_Si": 0.09, "share_of_its_oxygens_on_Hf": 0.64}, "Ca": {"effective_coordination_number": 4.91, "oxygen_bond_angstrom": 2.35, "share_of_its_oxygens_on_Si": 0.24, "share_of_its_oxygens_on_Hf": 0.71}}, "Si_O_Si_bridges": 45, "oxygens_on_one_Si": 6, "O_O_bonds": 0}, "structure_from_the_learned_potentials": {"cell_angstrom": [10.5, 10.5, 29.0], "elements": "O O Si O O Si O O O O Si Si O Si O O Si Si Si O Si O O O Si Si O O O O Si Si O O O O Si O O O O O Si O Si Si O Si O O O O Si O O O O O O O O Si O Si Si Si O O Si O O O O O Hf O O O O O O Hf Hf Hf Hf O Hf Hf O O O O O O O Hf O Hf O O O O O O Hf O Hf Hf O O Hf O Hf O O O O O Hf Hf Hf O O Hf O O O Hf O O O Hf Hf O O Hf O O O O Hf Hf O O Ca O C O O O O O O O C O O C Ca Ca O C Ca O", "tags": "10011100110111100111001010010100011010000001010000110001011001111111010121122121211112211111222221211221122211222122111111112222111221221211222211111111111111111111", "positions_angstrom": [[0.276, 2.863, 10.934], [4.109, 6.675, 7.163], [1.584, 4.051, 7.686], [9.089, 9.5, 11.889], [9.372, 6.836, 11.525], [1.522, 3.958, 10.85], [2.352, 7.379, 5.41], [8.678, 5.124, 7.304], [4.127, 1.854, 9.692], [8.714, 3.491, 9.387], [1.629, 8.667, 6.131], [8.165, 5.785, 11.957], [8.833, 2.051, 15.103], [1.649, 8.906, 9.33], [6.721, 10.349, 12.043], [1.655, 8.47, 7.757], [7.398, 9.168, 8.219], [0.748, 7.928, 14.358], [8.036, 10.473, 11.123], [5.042, 4.14, 10.738], [3.836, 0.393, 5.988], [2.869, 3.189, 7.218], [2.057, 6.837, 14.487], [0.127, 3.354, 7.522], [4.214, 8.446, 10.651], [7.943, 5.652, 5.94], [7.91, 9.407, 5.12], [0.24, 8.652, 10.084], [6.96, 10.434, 7.299], [2.698, 8.068, 10.237], [5.672, 6.67, 7.583], [6.789, 10.482, 5.678], [5.194, 10.15, 5.438], [2.156, 10.468, 9.388], [8.315, 9.959, 16.389], [5.534, 3.272, 6.345], [10.112, 8.279, 11.537], [0.074, 8.82, 5.643], [6.182, 8.06, 8.279], [6.534, 6.389, 6.252], [7.602, 4.289, 5.067], [2.514, 9.981, 5.736], [3.943, 3.288, 5.989], [4.644, 9.672, 9.632], [9.007, 8.393, 5.845], [5.211, 0.13, 12.544], [3.984, 0.674, 7.594], [2.973, 6.073, 6.157], [8.116, 2.613, 6.97], [3.692, 1.853, 5.234], [2.759, 3.115, 11.507], [1.801, 4.279, 9.276], [9.042, 3.619, 7.818], [3.614, 4.779, 5.335], [7.008, 1.477, 5.034], [4.923, 6.97, 10.574], [8.846, 6.849, 5.292], [1.264, 5.228, 11.728], [8.814, 4.213, 11.956], [8.65, 8.45, 7.444], [5.913, 5.393, 8.551], [3.709, 0.417, 9.125], [8.498, 1.538, 11.103], [9.179, 3.008, 10.861], [4.23, 2.74, 11.027], [5.67, 5.54, 10.179], [7.649, 6.189, 13.384], [7.144, 5.743, 10.74], [7.038, 2.917, 5.804], [7.781, 9.791, 9.662], [1.665, 5.462, 6.908], [4.86, 1.66, 12.077], [0.437, 5.921, 23.96], [5.738, 0.704, 17.113], [0.176, 7.522, 19.903], [8.078, 7.662, 21.951], [5.357, 0.667, 22.146], [9.478, 5.98, 20.39], [8.122, 2.411, 23.905], [1.682, 6.24, 19.92], [0.432, 2.421, 23.965], [4.695, 9.986, 15.9], [6.297, 7.523, 20.141], [5.175, 4.186, 19.663], [1.139, 4.065, 19.917], [0.43, 9.424, 23.966], [6.83, 4.162, 23.532], [5.6, 6.614, 16.694], [1.827, 9.098, 19.703], [3.424, 8.513, 14.874], [2.684, 4.334, 16.6], [4.415, 6.05, 20.393], [8.078, 4.16, 21.947], [8.122, 9.408, 23.911], [5.357, 4.167, 22.142], [1.58, 7.672, 23.537], [0.107, 0.669, 22.149], [3.307, 7.618, 19.515], [2.828, 7.678, 21.95], [0.311, 0.13, 18.198], [10.15, 7.9, 18.023], [8.078, 0.659, 21.953], [5.357, 7.67, 22.144], [6.82, 3.139, 19.189], [0.97, 0.422, 20.081], [0.105, 7.672, 22.15], [4.242, 2.418, 22.432], [6.828, 7.663, 23.535], [7.47, 6.303, 16.499], [6.889, 5.614, 19.803], [1.578, 0.672, 23.54], [8.127, 5.906, 23.906], [9.493, 2.416, 22.434], [9.844, 9.456, 20.349], [5.681, 2.415, 23.96], [2.873, 9.423, 23.91], [8.391, 3.317, 16.837], [1.684, 2.196, 19.823], [8.9, 9.649, 18.278], [7.557, 1.306, 16.683], [8.463, 4.133, 19.69], [3.043, 4.226, 18.827], [4.62, 9.061, 20.311], [1.563, 9.275, 17.217], [2.828, 4.17, 21.946], [2.878, 5.922, 23.901], [2.875, 2.425, 23.908], [9.495, 5.916, 22.433], [4.876, 4.074, 13.725], [5.131, 0.225, 14.147], [4.564, 2.463, 20.37], [9.491, 9.419, 22.437], [6.826, 0.662, 23.537], [5.878, 8.401, 15.903], [5.684, 5.916, 23.956], [4.245, 5.919, 22.428], [10.244, 4.429, 18.579], [0.107, 4.167, 22.148], [2.634, 7.667, 17.647], [3.047, 10.436, 16.898], [1.582, 4.17, 23.535], [4.24, 9.419, 22.435], [5.68, 9.415, 23.963], [2.828, 0.676, 21.953], [0.137, 5.061, 13.487], [0.667, 8.308, 12.784], [3.392, 4.408, 17.564], [9.659, 2.683, 20.402], [4.363, 9.283, 12.066], [0.817, 9.137, 15.391], [10.049, 6.94, 14.786], [4.741, 4.673, 17.547], [8.126, 0.962, 18.521], [4.114, 6.401, 15.189], [3.259, 7.27, 14.863], [6.089, 2.83, 15.249], [5.173, 7.398, 18.446], [9.068, 3.142, 15.73], [7.893, 7.891, 14.814], [9.639, 5.792, 16.796], [9.893, 4.013, 15.337], [5.474, 3.438, 14.471], [6.062, 0.801, 19.677], [7.388, 8.876, 19.305]]}, "structure_after_r2SCAN": {"cell_angstrom": [10.5, 10.5, 29.0], "elements": "O O Si O O Si O O O O Si Si O Si O O Si Si Si O Si O O O Si Si O O O O Si Si O O O O Si O O O O O Si O Si Si O Si O O O O Si O O O O O O O O Si O Si Si Si O O Si O O O O O Hf O O O O O O Hf Hf Hf Hf O Hf Hf O O O O O O O Hf O Hf O O O O O O Hf O Hf Hf O O Hf O Hf O O O O O Hf Hf Hf O O Hf O O O Hf O O O Hf Hf O O Hf O O O O Hf Hf O O Ca O C O O O O O O O C O O C Ca Ca O C Ca O", "tags": "10011100110111100111001010010100011010000001010000110001011001111111010121122121211112211111222221211221122211222122111111112222111221221211222211111111111111111111", "positions_angstrom": [[0.35, 2.808, 10.93], [4.109, 6.675, 7.163], [1.584, 4.051, 7.686], [9.147, 9.363, 11.89], [9.414, 6.737, 11.32], [1.581, 3.932, 10.831], [2.352, 7.379, 5.41], [8.678, 5.124, 7.304], [4.216, 1.817, 9.715], [8.748, 3.431, 9.386], [1.629, 8.667, 6.131], [8.286, 5.69, 11.899], [9.551, 1.35, 15.586], [1.728, 8.876, 9.329], [6.798, 10.342, 12.04], [1.655, 8.47, 7.757], [7.398, 9.168, 8.219], [1.047, 7.4, 14.211], [8.12, 10.372, 11.132], [5.079, 4.104, 10.773], [3.836, 0.393, 5.988], [2.869, 3.189, 7.218], [2.484, 6.516, 14.135], [0.127, 3.354, 7.522], [4.305, 8.414, 10.637], [7.943, 5.652, 5.94], [7.91, 9.407, 5.12], [0.339, 8.618, 10.101], [6.96, 10.434, 7.299], [2.808, 8.014, 10.175], [5.672, 6.67, 7.583], [6.789, 10.482, 5.678], [5.194, 10.15, 5.438], [2.234, 10.436, 9.427], [8.628, 9.476, 16.456], [5.534, 3.272, 6.345], [10.178, 8.146, 11.504], [0.074, 8.82, 5.643], [6.182, 8.06, 8.279], [6.534, 6.389, 6.252], [7.602, 4.289, 5.067], [2.514, 9.981, 5.736], [3.943, 3.288, 5.989], [4.727, 9.66, 9.634], [9.007, 8.393, 5.845], [5.288, 0.071, 12.565], [3.984, 0.674, 7.594], [2.973, 6.073, 6.157], [8.116, 2.613, 6.97], [3.692, 1.853, 5.234], [2.804, 3.074, 11.501], [1.825, 4.286, 9.273], [9.042, 3.619, 7.818], [3.614, 4.779, 5.335], [7.008, 1.477, 5.034], [5.036, 6.948, 10.611], [8.846, 6.849, 5.292], [1.265, 5.148, 11.767], [8.868, 4.077, 11.952], [8.65, 8.45, 7.444], [5.913, 5.393, 8.551], [3.779, 0.392, 9.131], [8.633, 1.424, 11.094], [9.247, 2.908, 10.825], [4.291, 2.691, 11.058], [5.72, 5.495, 10.188], [7.827, 6.124, 13.334], [7.205, 5.597, 10.735], [7.038, 2.917, 5.804], [7.824, 9.742, 9.664], [1.665, 5.462, 6.908], [4.883, 1.605, 12.133], [0.862, 5.134, 23.84], [6.123, 0.21, 17.143], [0.627, 6.769, 19.804], [8.502, 6.875, 21.832], [5.782, -0.12, 22.027], [9.929, 5.219, 20.25], [8.547, 1.624, 23.786], [2.19, 5.533, 19.776], [0.857, 1.634, 23.846], [5.047, 9.594, 15.861], [6.777, 6.64, 20.039], [5.677, 3.399, 19.439], [1.772, 3.377, 19.805], [0.855, 8.637, 23.847], [7.254, 3.375, 23.413], [5.958, 6.139, 16.472], [2.275, 8.362, 19.577], [3.757, 8.172, 14.833], [3.031, 4.061, 16.535], [4.887, 5.263, 20.25], [8.502, 3.373, 21.828], [8.547, 8.62, 23.792], [5.782, 3.38, 22.023], [2.004, 6.885, 23.418], [0.532, -0.118, 22.03], [3.785, 6.892, 19.373], [3.252, 6.891, 21.831], [0.709, -0.566, 18.133], [10.624, 7.2, 17.927], [8.502, -0.128, 21.834], [5.782, 6.883, 22.025], [7.271, 2.376, 18.764], [1.393, -0.311, 19.987], [0.53, 6.885, 22.031], [4.666, 1.63, 22.313], [7.253, 6.875, 23.416], [7.836, 5.823, 16.355], [7.368, 4.743, 19.697], [2.002, -0.115, 23.421], [8.552, 5.119, 23.787], [9.918, 1.629, 22.315], [10.296, 8.67, 20.259], [6.106, 1.628, 23.84], [3.298, 8.636, 23.791], [8.993, 2.864, 17.07], [2.131, 1.458, 19.814], [9.311, 8.926, 18.216], [7.968, 0.868, 17.052], [9.01, 3.326, 19.416], [3.565, 3.415, 18.636], [5.076, 8.318, 20.21], [2.005, 8.604, 17.155], [3.253, 3.383, 21.827], [3.303, 5.135, 23.782], [3.3, 1.638, 23.789], [9.92, 5.129, 22.314], [5.637, 3.701, 14.013], [5.252, 0.073, 14.173], [5.073, 1.717, 20.244], [9.916, 8.632, 22.318], [7.251, -0.125, 23.418], [6.229, 8.0, 15.864], [6.109, 5.128, 23.837], [4.67, 5.132, 22.309], [10.876, 3.736, 18.512], [0.532, 3.38, 22.029], [3.157, 7.016, 17.497], [3.448, 9.86, 16.984], [2.007, 3.382, 23.416], [4.665, 8.632, 22.316], [6.104, 8.628, 23.844], [3.253, -0.111, 21.834], [0.215, 4.388, 13.436], [0.694, 8.066, 12.776], [3.839, 3.878, 17.402], [10.012, 1.87, 20.26], [4.437, 9.243, 12.056], [1.118, 8.483, 15.394], [10.45, 6.298, 14.662], [5.173, 4.094, 17.334], [8.489, 0.131, 18.776], [4.501, 6.056, 14.912], [3.632, 6.932, 14.644], [6.944, 2.25, 15.25], [5.649, 6.649, 18.342], [9.734, 2.526, 16.01], [8.327, 7.614, 14.869], [10.042, 5.266, 16.73], [10.476, 3.384, 15.464], [6.276, 2.971, 14.626], [6.304, -0.132, 19.638], [7.882, 7.941, 19.176]]}, "run_times": ["melt and quench of 2 cells with the learned potential PET-MAD, 64 runs (164 atoms): 2,156 to 4,932 s each on 4 vCPUs (AMD EPYC, Intel Xeon).", "r²SCAN relaxation, 125 runs (164 atoms): 141 to 1,114 s each on 16 vCPUs (AMD EPYC, Intel Xeon).", "HSE06 single point, 4 runs (164 atoms): 451 to 696 s each on 16 vCPUs (AMD EPYC)."]}